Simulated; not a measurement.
{"formula": "Y6As2Te3S", "space_group": "C2/m", "property": "optical response and colour of a metal", "method": {"name": "r²SCAN+rVV10", "program": "dft", "known_error": "In our tests on 21 metals, its reflectance near 633 nm missed the measured one by 4 percentage points in the median, but by 19 to 28 in copper, TiN and AuAl₂, and in an earlier test by 38 in VN."}, "notes": ["The spectrum is that of independent particles, without local fields or spin–orbit coupling. The free electrons' damping isn't calculated, but taken as 0.1 eV. The transitions between bands are smeared by 0.1 eV, and their lifetimes, which would smooth peaks and dips, are left out.", "A reflectance is a flat surface's at normal incidence, and the colour is that of its mirror reflection in daylight. They and ε are means over polarisations. The film is free-standing and has that mean ε, and the sunlight is AM1.5G. The sphere is far smaller than the wavelength, and a value for a range is a mean over photon energy. The dip is the lowest clear local minimum from 390 to 750 nm, and its place is only rough.", "The lowest plasmon is taken as the first energy at which ε₁ rises through zero with an ε₂ under 2, or under 5 if that zero is sharp. The strongest peak of energy loss can lie far higher. Over 8 eV ε₁ often grazes zero, so the plasmon can be many eV wide, and another zero could have counted. Its energy hasn't been tested against measurement."], "structure": {"cell": {"a": 18.434, "b": 4.147, "c": 8.47, "beta": 105.25}, "sites": [["Y", "4i", 0.1549, 0, 0.5973], ["Y", "4i", 0.1731, 0, 0.0642], ["Y", "4i", 0.4935, 0, 0.2776], ["As", "4i", 0.3335, 0, 0.1683], ["Te", "2a", 0, 0, 0], ["Te", "4i", 0.3322, 0, 0.6659], ["S", "2c", 0, 0, 0.5]], "relaxed_in": "r²SCAN+rVV10", "starting_structure": "a calculated one from the Alexandria database"}, "values": {"unscreened_plasma_energy_of_free_electrons_eV": 2.84, "least_unscreened_plasma_energy_over_polarisations_eV": 2.07, "polarisation_of_plasmon_and_onset": "in the direction in which the crystal conducts best", "lowest_plasmon_eV": 16.28, "interband_onset_eV": null, "reflectance_percent": {"450 nm": 25, "550 nm": 25, "633 nm": 27, "650 nm": 28}, "permittivity_at_633_nm": {"ε1": 2.1, "ε2": 6.4}, "dip_in_reflectance": {"wavelength_nm": 480, "reflectance_percent": 24}, "interband_ε2": {"0.5 eV": 46, "0.75 eV": 19, "1 eV": 6.8, "1.25 eV": 4.4, "1.5 eV": 7.8, "2 eV": 6.1, "3 eV": 5.4, "5 eV": 9.0}, "colour_CIELAB": {"L*": 57, "a*": 2, "b*": 1, "C*": 3}, "sunlight_absorbed_by_an_opaque_piece_percent": 57, "daylight_through_a_10_nm_film_percent": 57, "width_of_hyperbolic_range_eV": 0.62, "absorption_of_a_small_sphere_in_water_um2_per_um3": {"400 to 700 nm": 16, "700 to 1350 nm": 15}, "mean_interband_ε2_from_800_to_2500_nm": 13}, "ground_state": {"method": "r²SCAN+rVV10", "program": "dft", "energy_above_hull_meV_per_atom": 25, "magnetic_order": "none"}, "notes_on_the_results": {"notes": ["The free electrons' plasma energy is 2.84 eV (3.3 along b, 2.9 at 47° from c and 2.1 at 32° from a). The plasmon is given for light polarised in the direction in which the crystal conducts best. That polarisation's ε₁ first rises through zero at 1.77 eV, but with an ε₂ of 3.6 that is too damped to count as a plasmon. With such a loss a zero counts only if its width is under a fifth of its energy, and this one's width is 0.54 eV. The lowest zero that is sharp, or has little loss, is the plasmon at 16.28 eV.", "Up to 8 eV, the mean ε₂ of the transitions between bands has local peaks of 9.8 at 1.6 eV and 9.5 at 4.7 eV. For light polarised in the direction in which the crystal conducts best, the ε₂ of the transitions between bands is already over 1 at 0.3 eV, the lowest energy that is looked at, so no onset is given. A clear window, in which it stays under 1 just above the plasmon, is looked for only where the plasmon lies under 5 eV.", "At 633 nm, by axis, ε is 1.8 + 3.8i at 52° from c, 2.2 + 12i at 37° from a and 2.2 + 3.9i along b. Depending on the polarisation, the reflectance runs from 20 to 42%, a contrast of 22 points.", "Between 0.5 and 5 eV, a small sphere of it in water absorbs with its most prominent peak at 1.52 eV, where its cross-section for each volume is 25 μm² per μm³ and ε is −3.4 + 4.1i for the polarisation that absorbs most. By 5 eV that cross-section has risen further, to 40. The sphere's plasmon needs ε₁ near −3.5 and a small ε₂.", "From 0.85 eV to 1.47 eV the crystal is hyperbolic: ε₁ is negative for one polarisation and positive for another, and in both larger in size than ε₂. The loss matters least at 1.08 eV, where ε is −16 + 6.1i along b and 11 + 2.9i at 34° from c. Its lower end is set by the positive ε₁, and just beyond it ε is 3.4 + 3.8i at 33° from c. Its upper end is set by the negative ε₁, and just beyond it ε is −4.2 + 4.2i at 52° from c."]}, "run_times": {"this_property": ["r²SCAN+rVV10 single point with independent-particle optics (12 atoms, 192 k-points, 96-point k-mesh for the optics, 192 bands, k·p interpolation between the k-points): 63 s on 16 vCPUs (AMD EPYC)."]}}